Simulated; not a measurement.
{"property": "binding energies and charge levels of a defect pair", "host": "zinc-blende ZnTe", "formula": "ZnTe", "space_group": "F-43m", "defect": "Cl on a site of Te next to a vacancy of Zn", "symbol": "Cl_Te–v_Zn", "method": "The defects' values and the gaps are calculated by DFT, and not measured. The main ones are the hybrid HSE06's, with r²SCAN's beside them where those were obtained. The program is the DFT code (and for some runs version 0.2.0), a plane-wave PAW code, at 420 eV, with one mean-value k-point in each supercell. In every functional the cell is held at r²SCAN's lattice, and the host's sites and the distances between them are r²SCAN's. At each charge r²SCAN relaxed many starts in the small cell (sites, bonds made or broken, spins and random moves), and the best of those in the main cell. HSE06 then relaxed the best few at the charges that might be stable, with further starts where a carrier might settle on one atom. Charged cells have Kumagai and Oba's correction (Phys. Rev. B 89, 195205), by our own code, with the static permittivity. Band edges are the perfect crystal's in the same functional, a hybrid's from a coarse mesh plus r²SCAN's change to a fine one, and they aren't shifted to the measured gap. As a check of the size, r²SCAN's lowest structures were relaxed again in the large cell. There is no spin–orbit coupling, dispersion term or vibrational energy. Each run's spin is collinear and fixed. Open shells with no net spin were tried only on dangling bonds in a covalent crystal, or where some moments had turned over by themselves. Holes on separate anions were mostly tried only with parallel spins, so their net spin is undecided.", "known_error": "Against 60 measured levels of pairs, most of them in Si and none a deep one in an oxide, this method's HSE06 missed by 0.09 eV on average and by at most 0.42, so close levels or spins may be in the wrong order, and 14 of the 60 came out metastable or at or beyond a band's edge. Against 18 measured binding energies HSE06 missed by 0.21 eV on average and by at most 0.74, nearly always binding too strongly. Other functionals' values weren't checked against measurements. Levels in wide-gap oxides and nitrides are probably less sure, since they move with the share of exact exchange. The large cell moved about 95% of r²SCAN's levels and bindings by 0.09 eV or less, though it tends to move a layered host's further. Searching 61 defects again, with three times the random moves, found a lower state in HSE06 for 5 of them, by 0.2 to 0.5 eV, and at 7 of 183 stable charges.", "definitions": "The two parts are nearest neighbours of their kinds of site, and an interstitial lies beside its partner or on an atom beside it. A binding energy is the separate parts' energy less the pair's, so it's positive where they attract. At a fixed charge the parts share it in the cheapest way that their counted states allow, which may leave a hole (h⁺) or an electron (e⁻) to the crystal. At a given Fermi level each has its own stable charge, and electrons come and go at that level. A neutral defect is the lowest of its neutral state and its charged ones with their carriers given to the crystal, at the band's edge or self-trapped. Each charge has the lowest sites, shape and spin that were found for it, so a level may join states on unlike sites. Levels are thermodynamic. Stable charges, structures and unlabelled values are HSE06's. A level at or just beyond an edge is of a localised state, and may lie inside the real gap, above all where HSE06's is too narrow. Another functional's values are for the same charges, from its own valence band, and may lie outside its own gap. They're left out where no such state was obtained in it, or its lowest isn't counted. A state isn't counted if a carrier has over 30% of its weight spread on the far half of the atoms, so shallow, hydrogen-like levels are missing, and such a donor or acceptor shows as charged across the gap. Nor is one in which the host breaks down at an extreme charge, by joining its anions with more holes than the parts bring or by further atoms leaving their sites, though most that have a milder charge's shape do count, as do most pairs with v_O at +2. Such states weren't searched in full. A state's energy is its cell's less the perfect cell's, with its electrons exchanged at the valence band's top and no reservoir for its atoms. Its nearest atoms are in Å from its middle. An atom's moment is the spin in its share of the cell, which can be a neighbour's dangling bond's. A small v is a vacancy.", "notes_with_values_in_HSE06_unless_they_name_another_method": ["Some of these results are doubtful; see the notes after them."], "band_gap_eV": {"HSE06": 2.24, "r2SCAN": 1.79}, "binding_energies": {"at_fixed_charge": [{"reaction": "Cl_Te(+1) + v_Zn(0) → Cl_Te–v_Zn(+1)", "binding_eV": {"HSE06": 0.71}}, {"reaction": "Cl_Te(+1) + v_Zn(-1) → Cl_Te–v_Zn(0)", "binding_eV": {"HSE06": 0.93}}, {"reaction": "Cl_Te(+1) + v_Zn(-2) → Cl_Te–v_Zn(-1)", "binding_eV": {"HSE06": 1.19, "r2SCAN": 1.15, "r2SCAN_in_the_large_cell": 1.15}}], "by_fermi_level_in_HSE06": [{"fermi_level": "the valence band's top", "reaction": "Cl_Te(+1) + v_Zn(0) → Cl_Te–v_Zn(+1)", "binding_eV": {"HSE06": 0.71}}, {"fermi_level": "mid-gap", "reaction": "Cl_Te(+1) + v_Zn(-2) → Cl_Te–v_Zn(-1)", "binding_eV": {"HSE06": 1.19}}, {"fermi_level": "the conduction band's bottom", "reaction": "Cl_Te(-1) + v_Zn(-2) → Cl_Te–v_Zn(-1) + 2 e⁻", "binding_eV": {"HSE06": 0.31}}], "between_neutral_defects_in_HSE06": {"binding_eV": {"HSE06": 2.88}, "with_their_carriers_in_the_crystal": ["Cl_Te(+1)"]}, "further_apart_in_r2SCAN": {"charge": -1, "about": "Some pairings beyond nearest neighbours, on the nearest pair's kinds of site, each relaxed once at its spin, with no search. A negative energy means that it's bound more strongly.", "pairings": [{"sites_apart_Å": 5.07, "energy_above_the_nearest_pair_eV": {"r2SCAN": 0.5}}]}}, "stable_charges_in_HSE06": [1, 0, -1], "charge_transition_levels": [{"transition": "(+1/0)", "above_valence_band_eV": {"HSE06": 0.07}, "below_conduction_band_in_HSE06_eV": 2.17}, {"transition": "(0/-1)", "above_valence_band_eV": {"HSE06": 0.2}, "below_conduction_band_in_HSE06_eV": 2.03}], "parts_alone": {"Cl_Te": {"stable_charges_in_HSE06": [1, -1], "charge_transition_levels": [{"transition": "(+1/-1)", "above_valence_band_eV": {"HSE06": 1.8, "r2SCAN": 1.45, "r2SCAN_in_the_large_cell": 1.44}, "below_conduction_band_in_HSE06_eV": 0.44}], "levels_of_metastable_charges_between": [{"transition": "(0/-1)", "above_valence_band_eV": {"HSE06": 1.27, "r2SCAN": 0.93, "r2SCAN_in_the_large_cell": 0.92}, "below_conduction_band_in_HSE06_eV": 0.96}]}, "v_Zn": {"stable_charges_in_HSE06": [0, -1, -2], "charge_transition_levels": [{"transition": "(0/-1)", "above_valence_band_eV": {"HSE06": 0.29, "r2SCAN": 0.15, "r2SCAN_in_the_large_cell": 0.13}, "below_conduction_band_in_HSE06_eV": 1.95}, {"transition": "(-1/-2)", "above_valence_band_eV": {"HSE06": 0.46, "r2SCAN": 0.34, "r2SCAN_in_the_large_cell": 0.33}, "below_conduction_band_in_HSE06_eV": 1.78}]}}, "states": [{"method": "HSE06", "charge": 1, "stable_for_fermi_levels_eV": [0.0, 0.07], "net_spin_μB": 0, "structure": "One Cl lies 0.38 Å from a 4-fold site of Te, with 3 Zn at 2.51 to 2.59 Å. A 4-fold site of Zn is empty, 3.02 Å from the Cl. Of the host's other atoms, these have drawn together: Te–Te from 4.32 to 2.80 Å. Of the host's other atoms, these have drawn apart: Zn–Te from 2.65 to 3.78 Å and Zn–Te from 2.65 to 3.78 Å.", "energy_eV": {"HSE06": 9224.618}, "of_which_Kumagai_Oba_correction_eV": 0.02, "nearest_atoms": ["Cl -0.87 0.88 -0.87", "Te -0.13 -2.44 1.85", "Te 1.85 -2.44 -0.13", "Te 2.30 0.56 2.30", "Zn 0.80 2.24 -2.16", "Zn -2.16 2.24 0.80", "Zn -2.23 -0.85 -2.24"], "next_state_found": {"method": "HSE06", "higher_by_eV": {"HSE06": 0.1}, "net_spin_μB": 2, "structure": "One Cl lies 0.37 Å from a 4-fold site of Te, with 3 Zn at 2.54 Å. A 4-fold site of Zn is empty, 3.02 Å from the Cl. Its largest moments, in μB, are 0.33 on Te, 0.31 on Te and 0.30 on Te."}}, {"method": "HSE06", "charge": 0, "stable_for_fermi_levels_eV": [0.07, 0.2], "net_spin_μB": 1, "structure": "One Cl lies 0.37 Å from a 4-fold site of Te, with 3 Zn at 2.54 to 2.55 Å. A 4-fold site of Zn is empty, 3.01 Å from the Cl. Its largest moments, in μB, are 0.37 on Te and 0.11 on Te.", "energy_eV": {"HSE06": 9224.689}, "of_which_Kumagai_Oba_correction_eV": 0, "nearest_atoms": ["Cl -0.87 0.87 -0.87", "Te 2.22 -2.31 -0.50", "Te 2.24 0.51 2.30", "Te -0.54 -2.36 2.33", "Zn -2.19 -0.82 -2.22", "Zn 0.82 2.21 -2.21", "Zn -2.19 2.23 0.83"]}, {"method": "HSE06", "charge": -1, "stable_for_fermi_levels_eV": [0.2, 2.24], "net_spin_μB": 0, "structure": "One Cl lies 0.39 Å from a 4-fold site of Te, with 3 Zn at 2.54 to 2.55 Å. A 4-fold site of Zn is empty, 3.03 Å from the Cl.", "energy_eV": {"HSE06": 9224.892}, "of_which_Kumagai_Oba_correction_eV": 0.178, "nearest_atoms": ["Cl -0.88 -0.88 0.88", "Te -0.52 2.28 -2.28", "Te 2.28 -0.53 -2.28", "Te 2.28 2.28 0.53", "Zn -2.19 -2.19 -0.85", "Zn 0.85 -2.19 2.19", "Zn -2.20 0.85 2.20"]}], "search": {"charges_tried": [-3, -2, -1, 0, 1, 2, 3], "r2SCAN_relaxations_in_the_small_cell": 347, "r2SCAN_relaxations_in_the_main_cell": 25, "HSE06_relaxations": 9}, "host_crystal": {"lattice": "relaxed in r²SCAN", "primitive_cell_Å": ["3.0569 -3.0569 0.0000", "-3.0569 0.0000 -3.0569", "3.0569 3.0569 0.0000"], "atoms_Å": ["Zn 0.0000 0.0000 0.0000", "Te 1.5284 -1.5284 -1.5284"], "static_permittivity_in_r2SCAN_xx_yy_zz": [10.5, 10.5, 10.5], "supercells": {"small": {"atoms": 64, "nearest_image_Å": 12.2}, "main": {"atoms": 216, "nearest_image_Å": 18.3, "matrix": [[-3, -6, -3], [-3, 0, 3], [-3, 0, -3]], "k_point": [0.23, -0.23, -0.25]}, "large": {"atoms": 384, "nearest_image_Å": 24.5}}}, "notes_on_the_results": {"notes_with_values_in_HSE06_unless_they_name_another_method": ["Cl_Te–v_Zn(+1) has another spin within 0.1 eV, so its spin is undecided.", "Cl_Te(-1) has more of the host's atoms off their sites than at +1, so its further carriers may be held by the rearranged host as much as by the defect.", "v_Zn(0) has another spin within 0.1 eV, so its spin is undecided."]}, "run_times": ["search of many r²SCAN relaxations, four at a time, in the small cell, 12 runs (63 to 64 atoms): 868 to 3,905 s each on 16 vCPUs (AMD EPYC, Intel Xeon).", "r²SCAN relaxation, in the main cell, 27 runs: 6 to 23 s each on one H100.", "HSE06 band edges, in the primitive cell (2 atoms): 12 s on 32 vCPUs (AMD EPYC).", "r²SCAN band edges, in the primitive cell, 2 runs (2 atoms): 6 to 27 s each on 32 vCPUs (AMD EPYC).", "HSE06 relaxation, in the main cell, 10 runs: 19 to 70 s each on one H100.", "r²SCAN relaxation, in the large cell, 4 runs: 12 to 37 s each on one H100."]}